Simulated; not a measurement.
{"formula": "AuGeSb2", "space_group": "I-42d", "property": "orbital make-up of the electronic states", "method": {"name": "r²SCAN+rVV10, with Löwdin's projections of the states", "program": "our DFT code", "known_error": "In our tests on 61 crystals, our DFT code and VASP agreed within 0.05 eV on a centre and 1 point on a share nine times in ten, but another choice of orbitals often changes a share by 10 to 60% of itself, and typically moves a centre by 0.1 eV, or by 0.3 for an early metal's d and 0.7 for a metal's p."}, "notes": ["Our DFT code projects the states on free atoms' orbitals, made orthogonal by Löwdin's method, and our own script averages over energy, so counts and shares are approximate.", "A shell's centre is the mean energy of the middle 80% of its filled states, over all its element's atoms, and its marks are the means around their 10% and 90% points. Its count includes its share of the bonds, so a formally empty shell has one too.", "Energies are from the Fermi level, and states are counted down to −12 eV, or −17 for Ge 4s, Ge 4p, Sb 5s and Sb 5p. A shell may have gaps between its marks, so its centre is a mean and needn't be a level. Weight in a distant band can pull a mark far out, and the centre too.", "Densities of states are of both spins, and are converged to about 5%, except beside narrow peaks and in dips. Those at the Fermi level are averaged over about 0.1 eV, so beside a steep edge they take in its tail.", "The rest of the states lies in shells that aren't named, such as most elements' outer s, or in no orbital, as between the atoms. Most metals' empty p shells aren't projected on, so their neighbours' counts and shares take in part of that weight.", "These states are calculated without spin–orbit coupling, which would split Au 5d and Sb 5p."], "values": {"filled_shells": {"Au 5d": {"electrons_per_atom": 9.6, "centre_eV": -4.77, "lower_mark_eV": -5.6, "upper_mark_eV": -3.0}, "Ge 4s": {"electrons_per_atom": 1.5, "centre_eV": -9.04, "lower_mark_eV": -11.8, "upper_mark_eV": -4.5}, "Ge 4p": {"electrons_per_atom": 2.6, "centre_eV": -3.84, "lower_mark_eV": null, "upper_mark_eV": -1.2}, "Sb 5s": {"electrons_per_atom": 1.7, "centre_eV": -9.44, "lower_mark_eV": -11.6, "upper_mark_eV": -3.1}, "Sb 5p": {"electrons_per_atom": 3.3, "centre_eV": -3.15, "lower_mark_eV": -6.7, "upper_mark_eV": -0.6}}, "states_at_the_fermi_level_per_eV_per_atom": 0.42, "mean_states_per_eV_per_atom_in_ranges_from_the_fermi_level": {"−1.5 to 0 eV": 0.48, "−0.3 to 0 eV": 0.42, "0 to 0.3 eV": 0.48, "0 to 1.5 eV": 0.2}, "shares_at_the_fermi_level_percent": {"Sb 5p": 66, "Au 5d": 12, "Ge 4p": 10, "Sb 5s": 4, "Ge 4s": 2, "the rest": 7}, "states_at_the_fermi_level_per_eV_per_atom_of_its_element": {"Au 5d": 0.2, "Ge 4s": 0.028, "Ge 4p": 0.17, "Sb 5s": 0.032, "Sb 5p": 0.56}}, "structure": {"cell": {"a": 6.211, "c": 11.985}, "sites": [["Au", "4a", 0, 0, 0], ["Ge", "4b", 0, 0, 0.5], ["Sb", "8d", 0.2481, 0.25, 0.125]], "relaxed_in": "r²SCAN+rVV10", "starting_structure": "a calculated one from the Alexandria database"}, "ground_state": {"method": "r²SCAN+rVV10", "program": "our DFT code", "energy_above_hull_meV_per_atom": 130, "magnetic_order": "none"}, "notes_on_the_results": {"notes": ["Part of Ge 4p lies far down, among the s bands, which pull its lower mark down to −9.7 eV, so that isn't given as a value.", "Within 1.5 eV of the Fermi level the density of states, per eV and atom and averaged over about 0.1 eV, is highest (0.70) at −0.95 eV. Within 1.5 eV of the Fermi level it is lowest (0.058) at +1.00 eV."]}, "run_times": {"this_property": ["Our DFT code, r²SCAN+rVV10 single point with density of states (8 atoms, 7×7×7 k-mesh, 12×12×12 k-mesh for the density of states): 31 s on 16 vCPUs (AMD EPYC)."]}}